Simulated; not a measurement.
{"formula": "K2MgV2O7", "space_group": "P4_2/mnm", "property": "band gap under pressure", "method": {"name": "r²SCAN, from cells of slightly less and more volume with the shape and atoms relaxed, at 0 K", "program": "dft", "known_error": "In our tests of r²SCAN on nine mostly stiff crystals without moments, the gap's dE/d ln V was on average 1.0 eV from the measured one and its dE/dP 7 meV per GPa, though a soft crystal's error per GPa can be many times that."}, "notes": ["The remaining notes are on the crystal's structure and ground state.", "In a chromate or an alkali metal's vanadate, the gap in r²SCAN can be too wide, as four were by 15 to 23% in our tests."], "caution": "Some of these results are doubtful; see the notes after them.", "structure": {"cell": {"a": 8.368, "c": 11.354}, "sites": [["K", "4f", 0.1459, 0.1459, 0], ["K", "4g", 0.3189, 0.6811, 0], ["Mg", "4d", 0, 0.5, 0.25], ["V", "8j", 0.3579, 0.3579, 0.2114], ["O", "4e", 0, 0, 0.3457], ["O", "8j", 0.359, 0.359, 0.3565], ["O", "16k", 0.0891, 0.676, 0.3433]], "relaxed_in": "r²SCAN", "starting_structure": "a measured one from the Crystallography Open Database"}, "values": {"gap_slope_with_pressure_meV_per_GPa": 6.2, "gap_slope_with_log_volume_eV": -0.24, "least_direct_gap_slope_with_log_volume_eV": -0.16, "hydrostatic_bulk_modulus_GPa": 39.0}, "ground_state": {"method": "r²SCAN", "program": "dft", "energy_above_hull_meV_per_atom": 0, "band_gap_eV": 4.06, "magnetic_order": "none"}, "notes_on_the_results": {"notes": ["With 2% less and more volume (steps of 0.02 in ln V), and the shape and atoms relaxed, the pressure changes by +0.82 and −0.74 GPa, which is a bulk modulus of 39.0 GPa. Each 1% of volume changes a by 0.25% and c by 0.50%.", "The r²SCAN gap changes by +4 meV when squeezed and by −5 meV when stretched, so dE/d ln V is −0.24 eV and dE/dP is 6.2 meV per GPa.", "The least direct gap changes by +3 meV when squeezed and by −4 meV when stretched, so its dE/d ln V is −0.16 eV and its dE/dP is 4.2 meV per GPa.", "A slope of under 1 eV in the volume is within the method's error, so even its sign is unsure."]}, "run_times": {"this_property": ["r²SCAN relaxation in a fixed cell, 5 runs (48 atoms, 64 k-points): from 13 s (2 steps) to 75 s (5 steps) on 16 vCPUs, summing to 3.8 min.", "r²SCAN single point with band energies, 3 runs (48 atoms, 18 k-points, bands at 22 k-points): 10 to 33 s each on 16 vCPUs, summing to 72 s.", "Together these used 79 vCPU-minutes."]}}